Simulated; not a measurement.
{"formula": "Li2CuP", "space_group": "P6_3/mmc", "property": "plasma frequency and Fermi velocity", "method": {"name": "r²SCAN", "program": "The DFT code and BoltzTraP2 26.3.1", "known_error": "In our tests on 28 metals, its plasma frequencies missed the measured ones by 13% in the median and were mostly too high, most of all in the magnets Fe and FeSn, at 1.7 and 2.6 times the measured."}, "notes": ["BoltzTraP2 interpolated the bands from 165 irreducible k-points. The sums over the Fermi surface are at 300 K, without spin–orbit coupling. The plasma frequency is Drude's, unscreened. All electrons are taken to have one mean free path λ, which isn't calculated. Correlations that make electrons heavier are left out."], "caution": "The crystal's structure or ground state is in some doubt; see the notes after the results.", "values": {"plasma_frequency_eV": 2.48, "rms_fermi_velocity_1e5_m_per_s": 5.97, "resistivity_times_mean_free_path_1e-16_ohm_m2": 49.3, "lowest_plasma_frequency_eV": 1.77, "highest_plasma_frequency_eV": 2.77, "resistivity_times_mean_free_path_along_best_axis_1e-16_ohm_m2": 37.9, "resistivity_times_mean_free_path_along_worst_axis_1e-16_ohm_m2": 123}, "structure": {"cell": {"a": 3.995, "c": 7.738}, "sites": [["Li", "4f", "1/3", "2/3", 0.585], ["Cu", "2b", 0, 0, 0.25], ["P", "2c", "1/3", "2/3", 0.25]], "relaxed_in": "r²SCAN", "starting_structure": "a measured one from the Crystallography Open Database"}, "ground_state": {"method": "r²SCAN", "program": "dft", "energy_above_hull_meV_per_atom": 0, "magnetic_order": "none"}, "notes_on_the_results": {"notes": ["The plasma frequency is 2.77 eV in the ab plane and 1.77 along c, with a root mean square of 2.48.", "The resistivity times λ is 37.9 × 10⁻¹⁶ Ω m² in the ab plane and 123 along c, with a harmonic mean of 49.3.", "The remaining notes are on the crystal's structure and ground state.", "Learned potentials relaxed some other structures of this formula and put them higher, and DFT didn't calculate them, so one may still be lower."]}, "run_times": {"this_property": ["r²SCAN single point with band energies, 2 runs (8 atoms, 500 k-points): 8 s (bands at 76 k-points) and 11 s (bands at 165 k-points) on 4 vCPUs (AMD EPYC).", "r²SCAN single point with band energies (8 atoms, 500 k-points, bands at 320 k-points): 7 s on 16 vCPUs (AMD EPYC).", "BoltzTraP2, band interpolation and Boltzmann transport, 2 runs (8 atoms, 5 bands): 8 s (76 irreducible k-points) and 11 s (165 irreducible k-points) on 4 vCPUs (Intel Xeon).", "Together these used 4.4 vCPU-minutes."]}}